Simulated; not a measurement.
{"formula": "FeSO4", "space_group": "Pnma", "property": "relaxed structure and ground state", "method": {"name": "optB86b-vdW", "program": "VASP 6.6.1", "in_general": "The crystal is relaxed with density functional theory in VASP, a plane-wave PAW code, using optB86b-vdW, a nonlocal van der Waals functional, with spin. DFT starts from a learned potential's guess (PET-MAD or PET-OMat) where that lies near the starting structure, and from the starting structure too where the guess goes far. A few collinear magnetic orders are tried wherever a moment survives, and the relaxation keeps the starting symmetry unless such an order lowers it. All this is at 0 K, for perfectly ordered crystals, without zero-point energy, spin–orbit coupling or a Hubbard U. VASP gives the energies, forces and stresses, and our own optimiser moves the atoms and the cell, with the stress corrected for the finite cutoff.", "caveats": ["This functional's exchange is a GGA's, which makes a magnetic insulator's gap far too narrow, or closes it. In our test rev-vdW-DF2 gave NiCl₂ 1.0 eV, where HSE06 gave 4.2."]}, "notes": ["This functional's exchange is a GGA's, which makes a magnetic insulator's gap far too narrow, or closes it. In our test rev-vdW-DF2 gave NiCl₂ 1.0 eV, where HSE06 gave 4.2."], "structure": {"cell": {"a": 8.745, "b": 6.739, "c": 4.802}, "sites": [["Fe", "4a", 0, 0, 0], ["S", "4c", 0.178, 0.25, 0.4758], ["O", "4c", 0.1228, 0.25, 0.7713], ["O", "4c", 0.3513, 0.25, 0.4636], ["O", "8d", 0.1251, 0.0661, 0.3365]], "relaxed_in": "optB86b-vdW", "starting_structure": "a measured one from the Crystallography Open Database", "before_relaxation": {"space_group": "Pnma", "cell": {"a": 8.704, "b": 6.801, "c": 4.787}, "sites": [["Fe", "4a", 0, 0, 0], ["S", "4c", 0.1782, 0.25, 0.4766], ["O", "4c", 0.1222, 0.25, 0.7681], ["O", "4c", 0.3496, 0.25, 0.4686], ["O", "8d", 0.1259, 0.0708, 0.3377]]}}, "values": {"volume_Å3_per_atom": 11.79, "density_g_per_cm3": 3.57, "band_gap_eV": 0.22, "least_direct_gap_eV": 0.22, "magnetic_order": "antiferromagnetic", "net_spin_moment_μB_per_formula_unit": 0.0, "largest_atomic_spin_moment_μB": 3.31}, "measured": ["Measured at an unlisted temperature: a = 8.704 Å, b = 6.801 Å and c = 4.787 Å (Weil, Acta Crystallographica E, 2007; COD 2216658). The relaxed volume is 0.1% smaller. In the measured cell, the relaxed fractional coordinates put every atom within 0.04 Å of its measured place."], "notes_on_the_results": {"notes": ["Relaxed FeSO₄: space group Pnma, 24 atoms in the primitive cell, 11.79 Å³ per atom, 3.57 g/cm³", "Neighbours: Fe has 6 O (2 at 2.00, 2 at 2.14 and 2 at 2.28 Å) [FeO₆ octahedron, uneven bonds, angles 75 to 105°]. S has 4 O (2 at 1.48, 1 at 1.50 and 1 at 1.52 Å). O1 has 1 S at 1.50 Å and 2 Fe at 2.28 Å. O2 has 1 S at 1.52 Å and 2 Fe at 2.14 Å. O3 has 1 S at 1.48 Å and 1 Fe at 2.00 Å (S–O–Fe 136°). The shortest Fe–Fe distance is 3.37 Å.", "Elemental Fe couldn't be calculated in optB86b-vdW, so there is no formation energy.", "Magnetism: antiferromagnetic, with no net moment. Spins are parallel out to 4.80 Å, and opposed in all of the Fe–Fe pairs at 4.99 Å and in none at 5.87 Å. The spins form alternating (100) layers, 4.4 Å apart. The moments within atomic spheres, whose radii are about 0.4 of each atom's shortest bond and so grow with it, are Fe ±3.31, O1 ±0.05, O2 ±0.05, O3 ±0.04 μB.", "No state is clearly lower than this one, of those found from 13 collinear starts. On the structure relaxed from parallel spins, rougher runs with fewer k-points give the states these energies in meV per Fe, by the share of Fe–Fe pairs that are opposed: none at 3.37 Å, all at 4.80 Å and half at 4.99 Å, −12.9; this order (none at 3.37 Å, none at 4.80 Å and all at 4.99 Å), −10.6; none at 3.37 Å, none at 4.80 Å and half at 4.99 Å, −5.6; half at 3.37 Å, none at 4.80 Å and half at 4.99 Å, −2.0; all at 3.37 Å, none at 4.80 Å and none at 4.99 Å, −1.4; parallel, 0. With the full k-points, and relaxed only where that promised a gain, this state lies 10.6 meV per Fe below parallel spins. Relaxing this order promised next to no gain, so its structure is the one to which the parallel start relaxed. The list leaves out further states, from −1.7 up.", "Band gap (optB86b-vdW): 0.22 eV, direct, at the zone-boundary point k = (0, 0, 0.5). The valence bands are as high at the zone-boundary point k = (0.5, 0, 0.5), to within 0.01 eV. Here k is in the reciprocal axes of the conventional cell."]}, "run_times": {"this_calculation": ["VASP, optB86b-vdW single point, 20 runs: from 59 s (24 atoms, 36 k-points, light settings) to 50 min (48 atoms, 48 k-points, spin-polarised) on 32 vCPUs, summing to 3.0 h.", "The learned potential PET-OMat, finite-difference Hessian to precondition DFT's relaxation (24 atoms): 10 s on 4 vCPUs (Intel Xeon).", "VASP, optB86b-vdW relaxation (24 atoms, 36 k-points, spin-polarised, 4 steps): 10 min on 32 vCPUs (AMD EPYC).", "VASP, optB86b-vdW single point with band energies (24 atoms, 96 k-points, bands at 218 k-points, spin-polarised): 54 min on 32 vCPUs (Intel Xeon).", "Together these used 131 vCPU-hours."]}}